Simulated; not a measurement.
{"formula": "V2GeC", "space_group": "P6_3/mmc", "property": "orbital make-up of the electronic states", "method": {"name": "r²SCAN, with Löwdin's projections of the states", "program": "our DFT code", "known_error": "In our tests on 61 crystals, our DFT code and VASP agreed within 0.05 eV on a centre and 1 point on a share nine times in ten, but another choice of orbitals often changes a share by 10 to 60% of itself, and typically moves a centre by 0.1 eV, or by 0.3 for an early metal's d and 0.7 for a metal's p."}, "notes": ["Our DFT code projects the states on free atoms' orbitals, made orthogonal by Löwdin's method, and our own script averages over energy, so counts and shares are approximate.", "A shell's centre is the mean energy of the middle 80% of its filled states, over all its element's atoms, and its marks are the means around their 10% and 90% points. Its count includes its share of the bonds, so a formally empty shell has one too.", "Energies are from the Fermi level, and states are counted down to −17 eV. A shell may have gaps between its marks, so its centre is a mean and needn't be a level. Weight in a distant band can pull a mark far out, and the centre too.", "Densities of states are of both spins, and are converged to about 5%, except beside narrow peaks and in dips. Those at the Fermi level are averaged over about 0.1 eV, so beside a steep edge they take in its tail.", "The rest of the states lies in shells that aren't named, such as most elements' outer s, or in no orbital, as between the atoms. Most metals' empty p shells aren't projected on, so their neighbours' counts and shares take in part of that weight."], "structure": {"cell": {"a": 3.001, "c": 12.031}, "sites": [["V", "4f", "1/3", "2/3", 0.5888], ["Ge", "2c", "1/3", "2/3", 0.25], ["C", "2a", 0, 0, 0]], "relaxed_in": "r²SCAN", "starting_structure": "a calculated one from the Materials Project"}, "values": {"filled_shells": {"V 3d": {"electrons_per_atom": 3.9, "centre_eV": -2.83, "lower_mark_eV": -6.9, "upper_mark_eV": -0.5}, "Ge 4s": {"electrons_per_atom": 1.4, "centre_eV": -9.19, "lower_mark_eV": -11.7, "upper_mark_eV": -4.9}, "Ge 4p": {"electrons_per_atom": 2.9, "centre_eV": -3.89, "lower_mark_eV": null, "upper_mark_eV": -1.6}, "C 2p": {"electrons_per_atom": 3.3, "centre_eV": -4.72, "lower_mark_eV": -6.2, "upper_mark_eV": -3.5}}, "states_at_the_fermi_level_per_eV_per_atom": 0.62, "mean_states_per_eV_per_atom_in_ranges_from_the_fermi_level": {"−1.5 to 0 eV": 0.46, "−0.3 to 0 eV": 0.46, "0 to 0.3 eV": 0.75, "0 to 1.5 eV": 0.94}, "shares_at_the_fermi_level_percent": {"V 3d": 86, "Ge 4p": 8, "C 2p": 3, "Ge 4s": 2, "the rest": 2}, "states_at_the_fermi_level_per_eV_per_atom_of_its_element": {"V 3d": 1.06, "Ge 4s": 0.045, "Ge 4p": 0.2, "C 2p": 0.071}}, "ground_state": {"method": "r²SCAN", "program": "our DFT code", "energy_above_hull_meV_per_atom": 0, "magnetic_order": "none"}, "notes_on_the_results": {"notes": ["Part of Ge 4p lies far down, among the s bands, which pull its lower mark down to −8.5 eV, so that isn't given as a value.", "Within 1.5 eV of the Fermi level the density of states, per eV and atom and averaged over about 0.1 eV, is highest (1.47) at +1.20 eV. Within 1.5 eV of the Fermi level it is lowest (0.30) at −1.25 eV."]}, "run_times": {"this_property": ["Our DFT code, r²SCAN single point with density of states (8 atoms, 588 k-points, 3,750-point k-mesh for the density of states): 13 s on 4 vCPUs (AMD EPYC)."]}}